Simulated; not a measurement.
{"formula": "Zn3As2O6", "space_group": "P2_1/c", "property": "lattice thermal conductivity", "of": {"temperature_K": 600}, "method": {"name": "the phonons' Boltzmann equation with three-phonon, four-phonon and isotope scattering, and wave-like tunnelling between branches, on forces from r²SCAN", "program": "The DFT code, phono3py 4.13 and FourPhonon 1.3, with our own scripts for the force constants", "known_error": "In our test of r²SCAN near 300 K on 7 crystals with such strongly damped phonons, it was typically a factor of 1.4 from the measured value, and mostly too low."}, "notes": ["The conductivity is a mean over directions, for the perfect lattice as it is at 0 K, whether or not that survives to this temperature.", "The force constants were fitted to the forces in 70 randomly displaced supercells, with Born charges found by perturbation theory with r²SCAN.", "The strongest bonds set the cubic forces' share, which says little of a loosely held atom.", "The carriers' medians are weighted by the heat that each mode carries, and that of the free path needn't be the product of the other two. These medians follow whichever modes still carry the heat, so more scattering can raise them.", "Branches are counted from the lowest at each wavevector.", "The phonons' mesh has 105 wavevectors, and a listed mode's share of the heat is that of all its equivalent wavevectors together. The modes nearest Γ also stand for the longer waves that the mesh misses, so their shares, and those of the lowest frequencies, depend on the mesh. The four-phonon rates are sampled at random, so the lifetime and share of a mode that is scattered mostly that way can be far off.", "Tunnelling between branches is in the conductivity, and is left out of the shares of the heat and of the medians.", "An element's sites are numbered in the order in which the structure lists them.", "Wavevectors q are in the reciprocal axes of the conventional cell.", "The remaining notes are on the crystal's structure and ground state.", "The gap in r²SCAN is typically 20 to 30% too narrow, by our tests."], "caution": "Some of these results are doubtful; see the notes after them.", "values": {"conductivity_W_per_m_K": 1.0, "conductivity_by_axis_W_per_m_K": {"a": 0.89, "b": 1.3, "c": 0.84}, "isotopically_pure_conductivity_W_per_m_K": 1.0, "conductivity_in_100_nm_grains_W_per_m_K": 0.93, "conductivity_by_axis_within_one_100_nm_grain_W_per_m_K": {"a": 0.8, "b": 1.2, "c": 0.8}, "frequency_below_which_heat_is_carried_in_100_nm_grains_cm-1": {"50%": 38, "90%": 134}, "percent_of_heat_by_the_lowest_three_branches_in_100_nm_grains": 57, "lattice_thermal_diffusivity_mm2_per_s": 0.4, "isochoric_heat_capacity_MJ_per_m3_K": 2.5, "heat_carriers": {"median_free_path_nm": 8.6, "median_speed_km_per_s": 1.9, "median_lifetime_ps": 4.5, "percent_of_heat_capacity_that_carries_half_the_heat": 0.61}, "frequency_below_which_heat_is_carried_cm-1": {"50%": 35, "90%": 114}, "percent_of_heat_by_frequency_cm-1": {"0 to 25": 30, "25 to 50": 43, "50 to 75": 13, "75 to 100": 3, "100 to 125": 2, "125 to 150": 1, "150 to 175": 1, "175 to 200": 1, "200 to 225": 1, "over 225": 4}, "percent_of_heat_by_branch": {"1": 26, "2": 25, "3": 11, "4": 9, "5": 6, "6": 4, "7 to 132": 19}, "modes_that_carry_the_most_heat": [{"branch": 2, "at": "q = (1/5, 0, 0)", "equivalent_wavevectors": 2, "frequency_cm-1": 18, "speed_km_per_s": 2.2, "lifetime_ps": 20, "percent_of_heat": 3.9}, {"branch": 1, "at": "q = (0, 1/7, 0)", "equivalent_wavevectors": 2, "frequency_cm-1": 16, "speed_km_per_s": 1.9, "lifetime_ps": 21, "percent_of_heat": 3.8}, {"branch": 1, "at": "q = (1/5, 0, 0)", "equivalent_wavevectors": 2, "frequency_cm-1": 14, "speed_km_per_s": 2.0, "lifetime_ps": 22, "percent_of_heat": 3.7}, {"branch": 1, "at": "q = (0, 1/7, 1/3)", "equivalent_wavevectors": 4, "frequency_cm-1": 24, "speed_km_per_s": 2.0, "lifetime_ps": 10, "percent_of_heat": 3.2}, {"branch": 2, "at": "q = (0, 1/7, 1/3)", "equivalent_wavevectors": 4, "frequency_cm-1": 26, "speed_km_per_s": 2.2, "lifetime_ps": 7.6, "percent_of_heat": 2.9}, {"branch": 2, "at": "q = (0, 1/7, 0)", "equivalent_wavevectors": 2, "frequency_cm-1": 21, "speed_km_per_s": 2.2, "lifetime_ps": 12, "percent_of_heat": 2.8}, {"branch": 2, "at": "q = (1/5, 0, −1/3)", "equivalent_wavevectors": 2, "frequency_cm-1": 19, "speed_km_per_s": 2.0, "lifetime_ps": 18, "percent_of_heat": 2.6}, {"branch": 4, "at": "q = (0, 1/7, 0)", "equivalent_wavevectors": 2, "frequency_cm-1": 38, "speed_km_per_s": 3.5, "lifetime_ps": 4.2, "percent_of_heat": 2.4}], "heat_capacity_weighted_anharmonic_linewidth_percent_of_frequency": 7.4, "that_linewidth_without_four_phonon_scattering_percent": 4.8, "cubic_forces_at_classical_thermal_displacements_percent_of_harmonic": 25, "four_phonon_percent_of_heat_carrying_phonons_scattering": 40, "tunnelling_percent_of_conductivity": 47}, "structure": {"cell": {"a": 8.292, "b": 5.185, "c": 15.912, "beta": 97.62}, "sites": [["Zn", "4e", 0.0116, 0.0388, 0.3107], ["Zn", "4e", 0.1098, 0.1182, 0.0683], ["Zn", "4e", 0.3694, 0.1368, 0.241], ["As", "4e", 0.2407, 0.5301, 0.37], ["As", "4e", 0.3314, 0.6236, 0.1077], ["O", "4e", 0.0852, 0.6797, 0.2983], ["O", "4e", 0.1136, 0.0179, 0.9494], ["O", "4e", 0.1377, 0.0263, 0.6064], ["O", "4e", 0.2213, 0.2163, 0.3241], ["O", "4e", 0.2751, 0.5687, 0.6449], ["O", "4e", 0.4254, 0.4921, 0.2054]], "relaxed_in": "r²SCAN", "starting_structure": "a measured one from the Crystallography Open Database"}, "ground_state": {"method": "r²SCAN", "program": "dft", "energy_above_hull_meV_per_atom": 0, "magnetic_order": "none"}, "notes_on_the_results": {"notes": ["The conductivity would be 40% higher without four-phonon scattering, and unchanged in the relaxation-time approximation.", "Our own correction for the longest sound waves, which phono3py's mesh samples poorly, gives 10% of the conductivity.", "The grains' walls are taken to scatter every phonon. The conductivity in grains includes 0.48 W/(m K) of tunnelling, which was calculated again with the walls' scattering added to the modes' widths. The values by axis within one grain include tunnelling.", "Tunnelling isn't calculated again for the mean values without four-phonon scattering and with one isotope of each element, but is held at 0.48 W/(m K).", "By the fitted force constants, the lowest optical mode at Γ is 29 cm⁻¹, moving the atoms mostly along b, with 46% of its kinetic energy on Zn (17% on Zn3 and 16% on Zn2), 33% on As (20% on As2 and 13% on As1) and 20% on O; and the lowest mode of the waves that double the cell, at q = (0, 0, 1/2), is 14 cm⁻¹, with 45% of its kinetic energy on Zn (15% on Zn1 and 15% on Zn3), 34% on As (17% on As2 and 17% on As1) and 21% on O. Under 40 cm⁻¹ the fit can be off by tens of cm⁻¹, and can hide a weak instability. A mode can be low because its atoms are heavy, so these shares needn't show which atom is held most loosely.", "At 600 K its phonons are strongly damped. Heat then also shifts their frequencies, which is left out, and can change the value by a third or more.", "A separate calculation of its harmonic spectrum, by frozen waves, found no imaginary mode at its own wavevectors."]}, "run_times": {"this_property": ["Drawing of randomly displaced supercells: 6 s on 4 vCPUs (AMD EPYC).", "r²SCAN single point, 74 runs: from 7 s (132 atoms, 2 k-points) to 1.9 min (220 atoms, 3 k-points) on 16 vCPUs, summing to 28 min.", "r²SCAN DFPT permittivity and Born charges with their ground state (44 atoms, 18 k-points, further k-points of its own for the field's response): 26 s on 16 vCPUs (AMD EPYC).", "phono3py and FourPhonon, phonon Boltzmann transport with three-phonon scattering and randomly sampled four-phonon processes, after a fit of force constants to given forces (44 atoms, 105 three-phonon q-points): 17 min on 16 vCPUs (AMD EPYC).", "Together these used 12 vCPU-hours."]}}